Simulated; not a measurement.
{"step": "SiH3CH3* → SiH2CH3* + H*", "covered_by": "CH3*, 6 in the cell, or 5.4 a nm²", "face": "CoSi₂(111)", "about": "Part of a network of reactions for the thermal atomic layer deposition of CoSi2 on itself. The slab was cut from the crystal at rev-vdW-DF2's lattice (a = 5.349 Å), and is 10.7 Å thick, with its lowest 50% of atoms held and Si outermost. In rev-vdW-DF2 it had the lowest surface energy of 18 endings of 9 low-index faces that aren't polar, each in its smallest cell, at chemical potentials midway between those of the film's equilibria with its two neighbouring solids. In rev-vdW-DF2's tests of this slab with Cl, CO and an adatom, a finer k-mesh than the energies' moved an energy of adsorption by up to 0.02 eV (1.6%), a wider cell (where the site was the same) by 0.01 eV (1.2%), and more held layers by 0.09 eV (7.5%), where the percentages are of those energies' mean size.", "method": "Plane-wave PAW DFT in our DFT code. rev-vdW-DF2 made the structures and vibrations, from starts that learned potentials proposed, and r²SCAN+rVV10, optB88-vdW and RPBE are single points on those structures. optB88-vdW is close kin to rev-vdW-DF2, so their agreement shows little. RPBE has no dispersion, so it binds large fragments too weakly, to the slab and to each other. A star marks what is adsorbed. Energies are electronic, with no zero-point energy unless they say so. PET-MAD ran with D3 dispersion. The slab is Co36Si72, with its lowest 54 atoms held, in a cell of 1.12 nm² by 27.5 Å, with a dipole correction. Its k-mesh is 2×2 shifted for structures and 3×3 shifted for energies, which are extrapolated from a Gaussian smearing of 0.2 eV. Each energy had a search for lower electronic states. rev-vdW-DF2's also tested for a magnet, and the other methods have spin only where it found one. In a bond or a structure the slab's atoms are marked (s) and the layer's (l), and z is from the slab's highest atom under the layer alone. Atoms count as bonded within 1.22 times the sum of their covalent radii plus 0.1 Å, and hollows of different stacking aren't told apart. Wavenumbers are with the slab held still, so by the reduced mass the stretch of a bond to one of its atoms is too low, by up to about half where that atom is much the lighter. The layer is held still too, so the stretch of a heavy atom's bond to one of its light atoms can be several times too low. The layer's copies are spectators, and whatever the equation names is added to them. Every structure has that same count, which stay whole on the slab but are arranged anew, and its energy is taken against the layer alone, as its own search arranged it, which needn't be the lowest way. What is added can squeeze the spectators into the rest of a small cell, which can cost more than on a wide face at this coverage. Only a metal atom that is added, bare or in a complex, may bond to spectators, and not if one of its ligands is their like. Any other bond to one counts as another species, and so as another step. Whether such a layer would form, or last at a process's temperature, isn't tested here. Each reactant and product is at its lowest found, in a cell of its own with the whole layer. But SiH3CH3* was sought by landing the free molecule, so a lower form may lie behind a barrier. A path may pass through such a form, and the values still count from the given one.", "the_layer_alone_in_rev-vdW-DF2": {"copies_by_their_bonds": {"C to 1 Si": 6}, "it_rebuilds_the_face": "It moves atoms of the slab by up to about 0.9 Å."}, "search": "The learned potential PET-MAD began 18 scans and 40 guesses with the bonds half made, tried tops in 112 further arrangements of the spectators, and refined the lowest. DFT tried 2 of its lowest paths, and a lower one may exist. Moves between sites, of the spectators too, are taken to be faster than the step.", "known_errors": ["Against 15 barriers of small molecules on Ru, Rh, Ir and NiAl, derived from measurements (three are those of functionals that match molecular beams, one of them RPBE), the mean absolute error was 0.41 eV (46% of the mean size) in rev-vdW-DF2, 0.50 (55%) in r²SCAN+rVV10, 0.35 (39%) in optB88-vdW and 0.16 (18%) in RPBE. On average rev-vdW-DF2 put the 7 from the gas 0.56 eV (77%) too low, the 5 splittings on the surface 0.29 eV (31%) too low and the 3 recombinations 0.28 eV (22%) too high. In rev-vdW-DF2, 29 differences between them of over 0.2 eV (0.87 on average) were 58% off, and 86% had the right sign. So rev-vdW-DF2 missed our pass mark (0.2 eV and 25%, with differences under 50% off and 85% right in sign). RPBE met it. Trends between faces are barely tested. No measured case had a halogen, a precursor or a large ligand, or was on Mo or a silicide.", "That check is of clean faces. Among spectators only two values were checked, water's binding among O on Ru and CO's barrier to burning among O on Rh (with 0.44 of a layer, against the measured 0.5), and the mean absolute error was 0.18 eV (20% of the mean size) in rev-vdW-DF2, 0.33 (37%) in r²SCAN+rVV10, 0.18 (21%) in optB88-vdW and 0.27 (30%) in RPBE. These are too few for a pass.", "A lower arrangement may exist. A fragment that is no step's reactant has seldom had such a start.", "Of 161 random states and tops on covered faces, a search twice as long from another seed found one lower by over 0.1 eV for 29 (18%), by 1.12 eV at most, and only a higher one for 25. It found one for 1 of the 2 that had none.", "In 14 random cases with no spin in the narrower cells, VASP's r²SCAN+rVV10 gave the saddles' heights over their two ends within 0.008 eV of this program's on average (1.0% of their mean size), and 0.04 eV at worst."], "outcome": "The top is a saddle that was converged on DFT's forces, with a negative curvature along its mode. DFT relaxations from its two sides gave the structures before and after it. Those could stop at 0.05 eV/Å, so either may be a shelf and no true minimum. It's the highest point of a path of several stages, not all of which DFT followed. The reactants are still whole on both sides of this saddle, so it only changes how they're bound. ", "top_above_the_reactants_eV": {"covered": {"rev-vdW-DF2": 0.51, "r²SCAN+rVV10": 0.61, "optB88-vdW": 0.46, "RPBE": 0.76, "range": "0.30 eV, 51% of their mean size (0.15 eV without RPBE)"}, "clean": {"r²SCAN+rVV10": 0.24, "optB88-vdW": 0.5, "RPBE": 0.54}}, "top_above_the_free_molecule_eV": {"covered": {"rev-vdW-DF2": 0.17, "r²SCAN+rVV10": 0.31, "optB88-vdW": 0.01, "RPBE": 0.98, "range": "0.97 eV, 264% of their mean size (0.30 eV without RPBE)", "signs": "too near zero to tell"}, "clean": {"r²SCAN+rVV10": -0.04, "optB88-vdW": 0.16, "RPBE": 0.68}}, "top_above_the_products_eV": {"covered": {"rev-vdW-DF2": 1.44, "r²SCAN+rVV10": 1.64, "optB88-vdW": 1.32, "RPBE": 1.52, "range": "0.32 eV, 22% of their mean size (0.32 eV without RPBE)"}, "clean": {"r²SCAN+rVV10": 1.47, "optB88-vdW": 1.29, "RPBE": 1.26}}, "reaction_energy_eV": {"covered": {"rev-vdW-DF2": -0.93, "r²SCAN+rVV10": -1.03, "optB88-vdW": -0.86, "RPBE": -0.75, "range": "0.28 eV, 31% of their mean size (0.17 eV without RPBE)", "signs": "agree"}, "clean": {"rev-vdW-DF2": -0.95, "r²SCAN+rVV10": -1.23, "optB88-vdW": -0.78, "RPBE": -0.72}}, "rise_of_the_top_from_the_clean_face_eV": {"r²SCAN+rVV10": 0.35, "optB88-vdW": -0.15, "RPBE": 0.31, "signs": "differ"}, "rates": {"about": "By transition-state theory, at kT/h over the highest in free energy of the top and the two sides, with no tunnelling, diffusion or count of equivalent paths. Where two fragments meet, a constant is per site, and is to be multiplied by both coverages. The adsorbate's atoms vibrate harmonically on a rigid slab, with imaginary modes and those under 50 cm⁻¹ raised to that, which understates the entropy of what is loosely bound. They leave out the layer's own vibrations and the entropy of its arrangements.", "°C": [200, 300, 400], "forward": {"rev-vdW-DF2_zero_point_change_to_the_top_eV": -0.02, "rev-vdW-DF2_prefactor_over_the_top_at_300_°C_per_s": "5.9e+11", "log10_rate_constant_per_s": {"rev-vdW-DF2": [6.6, 7.5, 8.2], "r²SCAN+rVV10": [5.5, 6.6, 7.4], "optB88-vdW": [7.1, 7.9, 8.5], "RPBE": [3.9, 5.3, 6.2], "range": [3.2, 2.6, 2.3], "range_without_RPBE": [1.6, 1.3, 1.1]}}, "backward": {"rev-vdW-DF2_zero_point_change_to_the_top_eV": 0.0, "rev-vdW-DF2_prefactor_over_the_top_at_300_°C_per_s": "7.3e+13", "log10_rate_constant_per_s": {"rev-vdW-DF2": [-1.6, 1.2, 3.1], "r²SCAN+rVV10": [-3.7, -0.6, 1.6], "optB88-vdW": [-0.3, 2.2, 4.0], "RPBE": [-2.4, 0.5, 2.5], "range": [3.4, 2.8, 2.4], "range_without_RPBE": [3.4, 2.8, 2.4]}}, "from_the_gas": {"about": "Of an ideal gas that is trapped at every collision, and then either leaves or takes this step, on 15 sites a nm². It assumes a free way to where the path begins, which may be a ready hole in the layer, so the real chance may be orders of magnitude lower.", "collisions_per_site_and_s_at_10_Pa": [12000.0, 11000.0, 10000.0], "log10_chance_per_collision_if_the_way_in_is_free": {"rev-vdW-DF2": [-5.2, -4.7, -4.4], "r²SCAN+rVV10": [-6.6, -5.9, -5.4], "optB88-vdW": [-3.4, -3.3, -3.1], "RPBE": [-13.8, -11.8, -10.4], "range": [10.4, 8.5, 7.3], "range_without_RPBE": [3.2, 2.6, 2.3]}}}, "in_rev-vdW-DF2": {"apart": {"SiH3CH3*": "it lies clear of the slab", "SiH2CH3*": "Si to 1 Co and 1 Si; H to 1 Si", "H*": "H to 1 Si"}, "along_the_path": {"before": {"eV_against_the_top_on_the_structures_mesh": -0.48, "parting_Si5–H6_Å": 1.5, "bonded": "it lies clear of the slab"}, "top": {"eV_against_the_top_on_the_structures_mesh": 0.0, "parting_Si5–H6_Å": 1.54, "bonded": "no bond to the slab"}, "after": {"eV_against_the_top_on_the_structures_mesh": -0.47, "parting_Si5–H6_Å": 1.97, "bonded": "Si to 1 Co and 1 Si; H to 1 Co and 1 Si"}}, "at_the_top": {"bonds_to_the_slab_Å": "none, and the nearest contact is 1.92 Å", "own_bonds_Å": {"C1–H2": 1.1, "C1–H3": 1.1, "C1–H4": 1.1, "C1–Si5": 1.87, "Si5–H6": 1.54, "Si5–H7": 1.5, "Si5–H8": 1.5}, "bader_charge_e": 0.0, "bader_charges_e": {"C1": -0.74, "H2": 0.02, "H3": 0.02, "H4": 0.02, "Si5": 2.61, "H6": -0.62, "H7": -0.66, "H8": -0.66}, "work_function_eV": {"the_layer_alone": 4.23, "with_it": 4.03}, "wavenumbers_cm-1": "17i 34 73 83 130 144 240 512 545 691 813 824 867 883 897 1237 1396 1398 1738 2123 2144 2940 3014 3023", "to_the_nearest_spectators_Å": ["H8–H(l) 2.49", "H2–H(l) 2.51", "H3–H(l) 2.59"], "structure_Å": "C1 0.00 0.00 3.02; H2 0.78 -0.70 2.67; H3 0.03 0.89 2.37; H4 0.24 0.31 4.04; Si5 -1.68 -0.81 2.98; H6 -2.05 -1.29 1.56; H7 -1.72 -2.02 3.85; H8 -2.76 0.14 3.39; H(l) -4.92 0.73 2.29; H(l) 3.18 -1.24 2.19; H(l) -1.06 3.22 2.07"}}, "notes": ["The two faces' tops are bound in unlike ways, so their difference includes a change of path.", "In RPBE the reactant lies above the free molecule at this structure, so barriers and rates from that state mean little there."], "notes_on_the_results": {"doubts": ["SiH3CH3*, with the layer, moves an atom of the slab by about 0.9 Å, so it doesn't simply lie on the face as that was cut.", "SiH2CH3*, with the layer, moves an atom of the slab by about 0.85 Å, so it doesn't simply lie on the face as that was cut.", "H*, with the layer, moves an atom of the slab by about 0.93 Å, so it doesn't simply lie on the face as that was cut.", "The top, with the layer, moves an atom of the slab by about 0.82 Å, so it doesn't simply lie on the face as that was cut."]}, "run_times": ["a search for a fragment's layers with the learned potential PET-MAD (168 atoms): 4,833 s on 16 vCPUs (AMD EPYC).", "anneals by molecular dynamics, and relaxations with a learned potential, and not DFT (132 atoms): 98 s on one shared H100.", "relaxations with a learned potential, and not DFT (132 atoms): 2 s on one shared H100.", "rev-vdW-DF2 relaxation of a slab in our DFT code, 5 runs (132 atoms): 60 to 225 s each on 16 vCPUs (AMD EPYC, Intel Xeon).", "rev-vdW-DF2 single point on a slab in our DFT code, with a search for lower electronic states, 3 runs (132 to 140 atoms): 100 to 422 s each on 16 vCPUs (AMD EPYC, Intel Xeon).", "a search for a fragment's poses with the learned potential PET-MAD (116 atoms): 363 s on 16 vCPUs (AMD EPYC).", "a search for a step's saddles with the learned potential PET-MAD, 2 runs (116 to 140 atoms): 3,628 to 5,045 s each on 16 vCPUs (AMD EPYC, Intel Xeon).", "a search for a fragment's poses among spectators with the learned potential PET-MAD (140 atoms): 1,134 s on 16 vCPUs (Intel Xeon).", "rev-vdW-DF2 search for a saddle and its ends in our DFT code, with the learned potential PET-MAD choosing the steps (140 atoms): 819 s on 16 vCPUs (AMD EPYC).", "r²SCAN+rVV10 single point on a slab in our DFT code, with a search for lower electronic states, 2 runs (132 to 140 atoms): 192 to 362 s each on 16 vCPUs (AMD EPYC, Intel Xeon).", "optB88-vdW single point on a slab in our DFT code, with a search for lower electronic states, 2 runs (132 to 140 atoms): 50 to 67 s each on 16 vCPUs (AMD EPYC).", "RPBE single point on a slab in our DFT code, with a search for lower electronic states, 2 runs (132 to 140 atoms): 42 to 93 s each on 16 vCPUs (AMD EPYC, Intel Xeon).", "rev-vdW-DF2 force constants of an adsorbate by finite differences in our DFT code, 2 runs (140 atoms): 364 to 594 s each on 16 vCPUs (AMD EPYC, Intel Xeon)."]}